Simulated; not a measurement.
{"fragment": "CH2C(CH2)CCH", "formula": "C5H5", "face": "CsCl-type RuSi(110)", "about": "Part of a network of reactions for the thermal atomic layer deposition of RuSi on itself. The slab was cut from the crystal at rev-vdW-DF2's lattice (a = 2.931 Å), and is 6.3 Å thick, with its lowest 50% of atoms held and Ru and Si outermost. In rev-vdW-DF2 it had the lowest surface energy of 8 endings of 5 low-index faces that aren't polar, each in its smallest cell, at chemical potentials midway between those of the film's equilibria with its two neighbouring solids. In rev-vdW-DF2's tests of this slab with Cl, CO and an adatom, a finer k-mesh than the energies' moved an energy of adsorption by up to 0.03 eV (1.5%), a wider cell (where the site was the same) by 0.02 eV (1.1%), and more held layers by 0.04 eV (2.2%), where the percentages are of those energies' mean size. The film is taken to be this form of the crystal, though it may grow in another, or be amorphous.", "method": "Plane-wave PAW DFT. rev-vdW-DF2 made the structures and vibrations, from starts that learned potentials proposed, and r²SCAN+rVV10, optB88-vdW and RPBE are single points on those structures. optB88-vdW is close kin to rev-vdW-DF2, so their agreement shows little, and RPBE has no dispersion, so it binds large fragments too weakly. A star marks what is adsorbed. Each fragment is alone in its cell on a clean face, where a film that grows is crowded and rough. Energies are electronic, with no zero-point energy unless they say so. The slab is Ru32Si32, with its lowest 32 atoms held, in a cell of 0.97 nm² by 22.5 Å, with a dipole correction. Its k-mesh is 2×2 shifted for structures and 3×3 for energies, which are extrapolated from a Gaussian smearing of 0.2 eV. Each energy had a search for lower electronic states. rev-vdW-DF2's also tested for a magnet, and the other methods have spin only where it found one. Free molecules and solids were relaxed in rev-vdW-DF2 too, in cells and meshes of their own, and each method has one cutoff for them and the slab. Atoms count as bonded within 1.22 times the sum of their covalent radii plus 0.1 Å, and hollows of different stacking aren't told apart. Wavenumbers are with the slab held still, so by the reduced mass the stretch of a bond to one of its atoms is too low, by up to about half where that atom is much the lighter.", "search": "The learned potential PET-MAD relaxed 112 starts, which were made by docking it at random sites. It then tried 96 changes to the lowest. Another learned potential relaxed 144 more starts. DFT relaxed 5 of the proposed structures.", "known_errors": ["Against 9 binding energies of H, O and small molecules on Ru, Rh and Ir, derived from measurements, the mean absolute error was 0.33 eV (29% of the mean size) in rev-vdW-DF2, 0.49 (43%) in r²SCAN+rVV10, 0.33 (29%) in optB88-vdW and 0.29 (25%) in RPBE. In rev-vdW-DF2, all of them were too strong. RPBE's error is mostly that of NH₃ and two alkanes, which it binds too weakly or not at all. In rev-vdW-DF2, 7 differences between them of over 0.2 eV (0.61 on average) were 25% off, and 100% had the right sign. So rev-vdW-DF2 missed our pass mark (0.2 eV and 25%, with differences under 50% off and 85% right in sign). Trends between faces are barely tested. No measured case had a halogen, a precursor or a large ligand, or was on Mo or a compound.", "A random 75 early fragments were searched again, about three times as hard and from another seed. In rev-vdW-DF2 that found a state over 0.1 eV lower (3% of a mean formation energy) in 6 of them, by at most 0.8 eV. The larger ones among them had had about 50 to 65 starts on PET-MAD, where later ones have 112."], "first_starts_that_became_something_else_on_PET-MAD": {"cyclo[C(CCH)CH2CH2]*": 4, "cyclo[C(CH)C(CH2)CH2]*": 1}, "formation_energy_eV": {"reaction": "5 CH4(g) → CH2C(CH2)CCH* + 7.5 H2(g)", "rev-vdW-DF2": 5.89, "r²SCAN+rVV10": 6.59, "optB88-vdW": 5.82, "RPBE": 7.76, "range": "1.94 eV, 30% of their mean size (0.77 eV without RPBE)", "signs": "agree"}, "in_rev-vdW-DF2": {"bonded": "C to 1 Ru and 1 Si (×2); C to 1 Ru (×2); C to 1 Si", "bonds_to_the_slab_Å": {"C1–Si(s)": [1.91], "C1–Ru(s)": [2.21], "C3–Si(s)": [1.91], "C3–Ru(s)": [2.21], "C4–Ru(s)": [2.31], "C5–Si(s)": [1.95], "C8–Ru(s)": [2.33]}, "own_bonds_Å": {"C1–C3": 1.43, "C3–C4": 1.49, "C4–C5": 1.52, "C4–C8": 1.4}, "bader_charge_e": -2.13, "bader_charges_e": {"C1": -0.78, "C3": -0.74, "C4": -0.06, "C5": -0.58, "C8": -0.12}, "work_function_eV": {"clean": 5.14, "with_it": 4.49}, "d_band_centre_of_the_bonded_atoms_when_clean_eV": -1.33, "largest_move_of_a_slab_atom_Å": 0.71, "poses_and_their_eV_above_it_on_the_structures_mesh": [["C to 1 Ru and 1 Si (×2); C to 1 Ru (×3)", -0.02], ["C to 1 Ru and 1 Si (×2); C to 1 Ru (×2); C to 1 Si", 0.0], ["C to 1 Ru and 1 Si (×2); C to 1 Ru (×2); C to 1 Si", 0.1], ["C to 1 Ru and 1 Si (×2); C to 1 Ru", 0.2], ["C to 1 Ru and 1 Si (×2); C to 1 Ru (×3)", 0.22]], "structure_Å": "C1 0.00 0.00 1.53; H2 -0.10 0.68 2.39; C3 -0.87 -1.12 1.36; C4 -2.20 -1.34 1.99; C5 -3.08 -0.18 2.43; H6 -2.50 0.63 2.91; H7 -3.87 -0.51 3.11; C8 -2.63 -2.66 2.19; H9 -3.56 -2.85 2.73; H10 -1.89 -3.47 2.25; Si(s) 1.37 0.12 0.21; Ru(s) -1.33 0.39 -0.19; Si(s) -0.18 -2.31 0.03; Ru(s) -3.05 -2.07 -0.02; Si(s) -3.75 0.38 0.69"}, "run_times": ["a search for a fragment's poses with the learned potential PET-MAD (74 atoms): 374 s on 16 vCPUs (Intel Xeon).", "relaxations with a learned potential, and not DFT (74 atoms): 23 s on one shared H100.", "rev-vdW-DF2 relaxation of a slab, 6 runs (64 to 74 atoms): 22 to 141 s each on 16 vCPUs (AMD EPYC, Intel Xeon).", "rev-vdW-DF2 single point on a slab, with a search for lower electronic states, 4 runs (64 to 74 atoms): 13 to 1,053 s each on 16 vCPUs (AMD EPYC, Intel Xeon).", "r²SCAN+rVV10 single point on a slab, with a search for lower electronic states, 2 runs (64 to 74 atoms): 57 to 247 s each on 16 vCPUs (AMD EPYC, Intel Xeon).", "optB88-vdW single point on a slab, with a search for lower electronic states, 2 runs (64 to 74 atoms): 25 to 28 s each on 16 vCPUs (AMD EPYC).", "RPBE single point on a slab, with a search for lower electronic states, 2 runs (64 to 74 atoms): 15 to 25 s each on 16 vCPUs (AMD EPYC).", "rev-vdW-DF2 force constants of an adsorbate by finite differences in the DFT code, 2 runs (74 atoms): 237 to 769 s each on 16 vCPUs (AMD EPYC, Intel Xeon)."]}